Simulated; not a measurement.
{"title": "Si₂H₅* → SiH₂* + SiH₃*, at the two atoms of one dimer (Ge–Si₂H₅ and Ge–H) on Ge(001)-2×1", "sort": "decomposition of an adsorbed fragment", "process": "epitaxy on Ge from the vapour, or its doping, pretreatment or contamination", "equation": "Si₂H₅* → SiH₂* + SiH₃*", "surface": "Ge(001)-2×1: rows of dimers, eight to a cell. It is clean but for the reacting site. The site is the two atoms of one dimer (Ge and Ge), of which the first bears Si₂H₅ and the second H. In the equation, * marks a group on the surface.", "series": [{"series": "decomposition of an adsorbed fragment, as the reaction changes (crystal: Ge; face: (001)-2×1; cover of the other sites: none; site: the two atoms of one dimer; other atom's group: H)", "what_changes": "the reaction", "here": "Si₂H₅* → SiH₂* + SiH₃*, at the two atoms of one dimer (Ge–Si₂H₅ and Ge–H)"}, {"series": "decomposition of an adsorbed fragment, as the crystal changes (reaction: Si₂H₅* → SiH₂* + SiH₃*; face: (001)-2×1; cover of the other sites: none; site: the two atoms of one dimer; other atom's group: H)", "what_changes": "the crystal", "here": "Ge, at the two atoms of one dimer (Ge–Si₂H₅ and Ge–H)"}, {"series": "decomposition of an adsorbed fragment, as the site changes (reaction: Si₂H₅* → SiH₂* + SiH₃*; crystal: Ge; face: (001)-2×1; cover of the other sites: none; other atom's group: H)", "what_changes": "the site", "here": "at the two atoms of one dimer (Ge–Si₂H₅ and Ge–H)"}], "method": {"slab": "The slab has 7 atomic layers, and was built at the bulk's r²SCAN+rVV10 lattice constants. Its lowest two layers are held, as is the underside's ending of H. The top's reconstruction and cover were chosen, and weren't tested against others. For this record DFT relaxed all but the 64 held atoms of the slab's 152 (Ge₁₁₂Si₂H₃₈), in a periodic cell of 16.00 by 16.00 Å at 90° (2.56 nm²) that is 25 Å high.", "dft": "Plane-wave PAW DFT in our DFT code, with a cutoff of 510 eV (around which the plane waves fade out), the single k-point (0.25, 0.25), Gaussian smearing of 0.02 eV and a dipole correction. Structures were converged on r²SCAN+rVV10's own forces, to 0.03 eV/Å unless a doubt says otherwise, by our optimiser, in which a learned potential only chooses the next point. Each energy is then a single point with a search for lower electronic states, magnetic ones included. The values in HSE06-D3(BJ), rev-vdW-DF2 and RPBE are such single points on r²SCAN+rVV10's structures, and not those methods' own minima or saddles. RPBE has no dispersion term, so can put a state that dispersion binds, as it does a large adsorbed molecule, far too high.", "search": "Paths were searched with the potential PET-MAD (PET-MAD-S 1.6, learned from r²SCAN without spin), with D3(BJ) added. From 7 choices of reacting atoms it relaxed 112 poses with the bonds half made, tried to climb from 17 of them to saddles, and drove the bonds from 10 other starts, and found 4 paths, repeats included. The choices were of these sorts: the group's SiH₃ moves to a surface Ge atom that is two bonds from its site, and its Si atom bonds to a surface Ge atom that is bonded to its site; the group's SiH₃ moves to a surface Ge atom that is two bonds from its site, and its Si atom bonds to a surface Ge atom that is two bonds from its site; the group's SiH₃ moves to a surface Ge atom that is three or more bonds from its site, and its Si atom bonds to a surface Ge atom that is bonded to its site; the group's SiH₃ moves to a surface Ge atom that is three or more bonds from its site, and its Si atom bonds to a surface Ge atom that is two bonds from its site. 2 of the lowest paths were then tried in DFT. The record gives one that runs downhill from the gas if there is one, and otherwise the lowest, preferring those without side reactions. Each saddle has a negative curvature in DFT, and was followed down on both sides. A lower path, or another reaction altogether, may exist.", "zero_point_terms": "They are harmonic, from the vibrations of 16 atoms at and around the reacting bonds, with all the others held. Each is for r²SCAN+rVV10's own states, and needn't suit a method whose value is between others.", "warnings": "The optimiser's points go through the program's interface for dynamics, which can warn of a trajectory's energy whenever the search jumps to an unrelated structure. A real change of electronic state at a given structure shows against its single point, and is then listed as a doubt."}, "known_errors": ["This sort of step missed our check against measurements. Against a barrier that we estimated from the measured lifetime of SiH₃ on Si(001) and an assumed prefactor, with zero-point terms added and the lowest of our mechanisms, r²SCAN+rVV10 was 0.34 eV too low (36% of its size). On the same structures the error was 0.34 eV (37%) in HSE06-D3(BJ), 0.53 eV (56%) in rev-vdW-DF2, 0.40 eV (43%) in RPBE.", "In 94 random steps of this kind, a second search with two to four times the tries found a path more than 0.1 eV lower, or one with no barrier, in 6, where barriers averaged 1.0 eV. Six slower ones hadn't ended, and neither search can find a mechanism that wasn't among its routes.", "On our structures, mostly of non-metals, VASP's single points repeated 133 of r²SCAN+rVV10's barriers to 0.008 eV on average (1% of their mean size), and 159 reaction energies to 0.012 eV (1%). A finer k-mesh moved such values by under 0.01 eV on average (under 1%), and by 0.17 eV at most.", "Energies are electronic ones, extrapolated to no smearing, with no zero-point, thermal or entropy terms and no spin–orbit coupling. They hold for this slab and coverage, and the slab's size wasn't varied for this case."], "doubts": ["Some of these results are doubtful; see the notes after them."], "reacting_bonds": {"site_and_mechanism": "the group's SiH₃ moves to a surface Ge atom that is three or more bonds from its site, and its Si atom bonds to a surface Ge atom that is two bonds from its site", "bonds_to_form": ["Si147–Ge10", "Si146–Ge15"], "bonds_to_break": ["Si146–Si147"]}, "outcome": "One saddle was found on the path.", "values": [{"quantity": "barrier"}, {"quantity": "reverse barrier"}, {"quantity": "reaction energy", "definition": "The energy of the path's end less that of the surface before the step. It's negative where the step releases energy. The product is the minimum in which this path ends, relaxed again from a start with unpaired spins, and may not be the lowest.", "eV": {"r²SCAN+rVV10": 0.12, "HSE06-D3(BJ)": 0.33, "rev-vdW-DF2": 0.46, "RPBE": 0.47}, "agreement": "The slab's 3 methods with dispersion agree on the sign, and span 0.34 eV, or 283% of r²SCAN+rVV10's value. RPBE, without dispersion, has the same sign as r²SCAN+rVV10.", "zero_point_term_to_add_eV": {"r²SCAN+rVV10": 0.01}}, {"quantity": "reaction energy to the lowest product found", "definition": "The same equation's energy, to the lowest product of a separate search over sites and conformers, which was built by rule and relaxed by DFT. No path to that product was calculated. This case's series take this value. Its route or site, before it relaxed: the group's Si atom bridges to a Ge atom of the next dimer along the row, and what it loses takes that dimer's other atom. In it Ge15 is bonded to Ge27, Si146, Ge16 and Ge31; Ge16 is bonded to Si147, Ge28, Ge32 and Ge15; Si146 is bonded to H151, H152, Ge11 and Ge15; Si147 is bonded to H149, H148, H150 and Ge16.", "eV": {"r²SCAN+rVV10": -0.4, "HSE06-D3(BJ)": -0.3, "rev-vdW-DF2": -0.23, "RPBE": -0.28}, "agreement": "The slab's 3 methods with dispersion agree on the sign, and span 0.17 eV, or 42% of r²SCAN+rVV10's value. RPBE, without dispersion, has the same sign as r²SCAN+rVV10."}], "notes": ["The search met a form of the surface 0.03 eV below the one that it began from, and energies count from the lower. A state that doesn't share that form may be too high by about as much."], "states": {"about": "All of these are r²SCAN+rVV10's, unless a key names another method. An atom's number is its place in the cell, and a bonded neighbour is any atom within about 1.3 times the sum of the covalent radii, which at a saddle can be a mere contact. Energies count from the surface before the step, with any arriving gas far away. An imaginary wavenumber is from DFT's curvature along a direction that the optimiser's model gave, so its size is a lower limit. Stiff vibrations are the harmonic ones above 1300 cm⁻¹, of the atoms around the reacting bonds alone. Bader's charges are left out where their basins were doubtful, and on a slab with covalent bonds between like atoms, where their signs can mislead. Löwdin's are on another scale, and are too positive by the electrons that their orbitals miss, as their mean shows. Atoms' moments are Hirshfeld's. A slab's gap and edges are those of the whole thin slab at its k-points, surface states and underside included, so they aren't the material's own. Those points omit Γ, so they can overstate even the slab's gap, and serve only to compare states. The dipole is the whole cell's, and is positive where its positive end is on top.", "in_order": [{"state": "the surface before the step", "is": "a minimum", "energy_eV": 0.0, "lengths_Å": {"Si147–Ge10": 3.75, "Si146–Ge15": 4.44, "Si146–Si147": 2.34}, "stiff_vibrations_per_cm": [2074, 2187, 2197, 2202, 2213], "bonded_neighbours_Å": {"Ge10": "Ge22 2.45, Ge26 2.45, Ge9 2.56", "Ge15": "Ge16 2.51, Ge31 2.52, Ge27 2.53", "Si146": "H152 1.49, H151 1.49, Si147 2.34, Ge11 2.38", "Si147": "H149 1.49, H148 1.49, H150 1.50, Si146 2.34"}, "loewdin_charges_e": {"Ge10": 0.2, "Ge15": -0.1, "Si146": 0.28, "Si147": 0.41, "mean of all atoms": 0.03}, "gap_eV": {"r²SCAN+rVV10": 0.77, "HSE06-D3(BJ)": 1.13}, "band_edges_from_the_vacuum_eV": {"r²SCAN+rVV10": {"highest_filled": -5.05, "lowest_empty": -4.27}, "HSE06-D3(BJ)": {"highest_filled": -5.15, "lowest_empty": -4.03}}, "dipole_e_Å": 0.01}, {"state": "the path's start", "is": "a minimum", "energy_eV": 0.6, "lengths_Å": {"Si147–Ge10": 3.75, "Si146–Ge15": 4.38, "Si146–Si147": 2.34}, "other_bonds_since_the_reactants": "Ge4–Ge47 formed"}, {"state": "the saddle", "is": "a saddle", "energy_eV": 2.17, "lengths_Å": {"Si147–Ge10": 3.04, "Si146–Ge15": 2.52, "Si146–Si147": 3.29}, "angles_deg": {"Si146–Si147–Ge10": 105, "Si147–Si146–Ge15": 155}, "imaginary_wavenumber_per_cm": 115, "stiff_vibrations_per_cm": [1595, 2050, 2070, 2171, 2207], "bonded_neighbours_Å": {"Ge10": "H150 1.79, Ge22 2.45, Ge26 2.47, Ge9 2.62", "Ge15": "Ge27 2.47, Ge31 2.51, Ge16 2.59, Si146 2.52", "Si146": "H152 1.49, H151 1.49, Ge11 2.45, Ge15 2.52", "Si147": "H149 1.51, H148 1.51, H150 1.61"}, "loewdin_charges_e": {"Ge10": 0.17, "Ge15": -0.04, "Si146": 0.38, "Si147": 0.15, "mean of all atoms": 0.03}, "gap_eV": {"r²SCAN+rVV10": 0.38, "HSE06-D3(BJ)": 0.63}, "dipole_e_Å": -0.22, "other_bonds_since_the_reactants": "Ge10–H150 formed"}, {"state": "the path's end", "is": "a minimum", "energy_eV": 0.12, "lengths_Å": {"Si147–Ge10": 2.38, "Si146–Ge15": 2.45, "Si146–Si147": 4.42}, "stiff_vibrations_per_cm": [2149, 2174, 2188, 2208, 2216], "bonded_neighbours_Å": {"Ge10": "Si147 2.38, Ge22 2.46, Ge26 2.47, Ge9 2.53", "Ge15": "Si146 2.45, Ge27 2.46, Ge16 2.52, Ge31 2.52", "Si146": "H151 1.49, H152 1.49, Ge11 2.45, Ge15 2.45", "Si147": "H149 1.48, H150 1.48, H148 1.49, Ge10 2.38"}, "loewdin_charges_e": {"Ge10": -0.03, "Ge15": -0.02, "Si146": 0.38, "Si147": 0.43, "mean of all atoms": 0.03}, "moments_muB": {"cell": 0.0, "Ge16": -0.53, "Ge9": 0.52}, "gap_eV": {"r²SCAN+rVV10": 0.6, "HSE06-D3(BJ)": 0.9}, "dipole_e_Å": -0.01}]}, "structures": {"about": "Positions in Å of the reacting groups and the atoms that hold them, with the vacuum along +z. The slab is periodic in its plane, so two bonded atoms may be printed a cell apart. The minima and saddles are r²SCAN+rVV10's.", "the path's start": "Ge9 0.64 7.98 15.77; Ge10 3.06 7.99 14.95; Ge11 8.78 7.99 15.32; Ge15 8.66 11.86 15.74; Ge16 11.37 11.87 15.78; Ge22 3.91 5.85 14.11; Ge26 3.92 10.12 14.09; Ge27 8.12 10.04 14.11; Ge31 7.99 13.64 14.18; Si146 7.92 7.94 17.54; Si147 5.65 7.38 17.59; H148 5.47 6.02 17.02; H149 5.09 7.40 18.97; H150 4.83 8.33 16.76; H151 8.63 6.88 18.31; H152 8.16 9.25 18.20", "the saddle": "Ge9 0.69 8.00 15.85; Ge10 3.24 7.98 15.23; Ge11 8.73 8.20 15.33; Ge15 8.85 11.61 15.49; Ge16 11.42 11.83 15.75; Ge22 3.87 5.89 14.11; Ge26 3.93 10.07 14.11; Ge27 8.20 9.99 13.73; Ge31 7.94 13.63 14.30; Si146 7.66 9.82 16.81; Si147 5.41 7.47 17.30; H148 5.81 6.70 16.06; H149 4.53 6.41 17.93; H150 4.22 8.36 16.68; H151 7.75 9.86 18.30; H152 6.29 10.10 16.31", "the path's end": "Ge9 0.86 8.01 15.35; Ge10 3.39 8.00 15.32; Ge11 8.79 8.26 15.36; Ge15 8.80 11.73 15.36; Ge16 11.31 11.98 15.33; Ge22 3.88 5.91 14.12; Ge26 3.94 10.09 14.14; Ge27 8.20 9.99 13.73; Ge31 8.05 13.86 14.25; Si146 7.98 9.99 16.88; Si147 4.17 7.86 17.57; H148 5.59 7.43 17.56; H149 3.37 6.87 18.32; H150 4.07 9.18 18.25; H151 8.32 9.98 18.33; H152 6.49 10.01 16.75"}, "notes_on_the_results": {"doubts": ["A further relaxation, which began with an unpaired electron on each lone dangling bond, lowered the path's end by 0.23 eV in r²SCAN+rVV10, and the values use that form. The way to it wasn't calculated, and any other state with two such bonds may be too high by about as much.", "The path's start lies 0.60 eV above the surface before the step. No path up to it was converged, so a higher saddle may lie there.", "By the path's start, Ge4–Ge47 formed too. The equation doesn't show that, and the energies include it.", "Another proposed path, which might be lower, came to nothing in DFT. The path has a hump, at which no saddle was found."]}, "run_times": ["relaxations with the learned potential PET-MAD and D3(BJ) (152 atoms): 131 s on 8 vCPUs (AMD EPYC).", "r²SCAN+rVV10 relaxation in our DFT code, with the learned potential PET-MAD choosing the steps, 17 runs (152 to 154 atoms): 147 to 1,051 s each on 16 vCPUs (AMD EPYC, Intel Xeon).", "r²SCAN+rVV10 single point in our DFT code, with a search for lower electronic states, 18 runs (152 atoms): 201 to 745 s each on 16 vCPUs (AMD EPYC, Intel Xeon).", "search for the step's paths with the learned potential PET-MAD and D3(BJ) (152 atoms): 5,942 s on 16 vCPUs (AMD EPYC).", "r²SCAN+rVV10 search for saddles and their ends in our DFT code, with the learned potential PET-MAD choosing the steps (152 atoms): 13,945 s on 16 vCPUs (AMD EPYC).", "rev-vdW-DF2 single point in our DFT code, with a search for lower electronic states, 2 runs (152 atoms): 147 to 231 s each on 16 vCPUs (AMD EPYC).", "RPBE single point in our DFT code, with a search for lower electronic states, 2 runs (152 atoms): 146 to 148 s each on 16 vCPUs (AMD EPYC).", "HSE06-D3(BJ) single point in our DFT code, with a search for lower electronic states, 2 runs (152 atoms): 37 to 39 s each on one H100.", "rev-vdW-DF2 single points on 2 structures in our DFT code, with a search for lower electronic states (152 atoms): 797 s on 16 vCPUs (Intel Xeon).", "RPBE single points on 2 structures in our DFT code, with a search for lower electronic states (152 atoms): 656 s on 16 vCPUs (AMD EPYC).", "HSE06-D3(BJ) single points on 2 structures in our DFT code, with a search for lower electronic states (152 atoms): 86 s on one H100.", "r²SCAN+rVV10 force constants by finite differences in our DFT code, 3 runs (152 atoms): 2,713 to 7,553 s each on 16 vCPUs (AMD EPYC, Intel Xeon).", "search for the lowest product with the learned potential PET-MAD and D3(BJ) (152 atoms): 519 s on 16 vCPUs (AMD EPYC)."]}